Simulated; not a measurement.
{"formula": "InGeTe3", "space_group": "R-3", "property": "lattice thermal conductivity", "of": {"temperature_K": 300}, "method": {"name": "the phonons' Boltzmann equation with three-phonon, four-phonon and isotope scattering, and wave-like tunnelling between branches, on forces from r²SCAN+rVV10", "program": "The DFT code, phono3py 4.13 and FourPhonon 1.3, with our own scripts for the force constants", "known_error": "In our test of r²SCAN+rVV10 near 300 K on 14 crystals of layers or chains, and none of molecules, it was typically a factor of 1.4 from the measured value, and mostly too high."}, "notes": ["The crystal is taken as perfectly ordered, and any mixing of its elements on one kind of site, as in a solid solution, would usually lower the conductivity, and greatly if their masses differ widely.", "The conductivity is a mean over directions, for the perfect lattice as it is at 0 K, whether or not that survives to this temperature.", "The force constants were fitted to the forces in 142 randomly displaced supercells, with Born charges found by perturbation theory with r²SCAN.", "Across weak bonds the value is the least sure: in three layered crystals, other random supercells moved it by 11 to 24%, and the ratio of the best direction to the worst by up to 37%.", "The strongest bonds set the cubic forces' share, which says little of a loosely held atom.", "The carriers' medians are weighted by the heat that each mode carries, and that of the free path needn't be the product of the other two. These medians follow whichever modes still carry the heat, so more scattering can raise them.", "The carriers' speed along a direction is only its part that way, and the figures that name no direction are of the mean.", "Branches are counted from the lowest at each wavevector.", "The phonons' mesh has 1,089 wavevectors, and a listed mode's share of the heat is that of all its equivalent wavevectors together. The modes nearest Γ also stand for the longer waves that the mesh misses, so their shares, and those of the lowest frequencies, depend on the mesh.", "Tunnelling between branches is in the conductivity, and is left out of the shares of the heat and of the medians.", "Wavevectors q are in the reciprocal axes of the conventional cell.", "The values leave out spin–orbit coupling.", "The remaining notes are on the crystal's structure and ground state.", "Without spin–orbit coupling, a narrow gap in r²SCAN+rVV10 of a compound of Sb, Te, Hg or Tl can be too wide as well as too narrow.", "With spin–orbit coupling a gap in r²SCAN+rVV10 is usually too narrow, so it needn't be nearer the real one than the gap without."], "values": {"conductivity_W_per_m_K": 1.7, "conductivity_by_axis_W_per_m_K": {"a": 2.2, "b": 2.2, "c": 0.7}, "isotopically_pure_conductivity_W_per_m_K": 1.7, "conductivity_in_100_nm_grains_W_per_m_K": 1.2, "conductivity_by_axis_within_one_100_nm_grain_W_per_m_K": {"a": 1.6, "b": 1.6, "c": 0.39}, "frequency_below_which_heat_is_carried_in_100_nm_grains_cm-1": {"50%": 34, "90%": 63}, "percent_of_heat_by_the_lowest_three_branches_in_100_nm_grains": 60, "lattice_thermal_diffusivity_mm2_per_s": 1.4, "isochoric_heat_capacity_MJ_per_m3_K": 1.26, "heat_carriers": {"median_free_path_nm": 35, "median_speed_km_per_s": 1.7, "median_lifetime_ps": 18, "percent_of_heat_capacity_that_carries_half_the_heat": 1.1}, "heat_carriers_along_the_best_direction": {"median_speed_km_per_s": 1.5, "median_lifetime_ps": 15, "percent_of_heat_capacity_that_carries_half_the_heat": 0.77}, "heat_carriers_along_the_worst_direction": {"median_speed_km_per_s": 1.1, "median_lifetime_ps": 51, "percent_of_heat_capacity_that_carries_half_the_heat": 0.1}, "frequency_below_which_heat_is_carried_cm-1": {"50%": 30, "90%": 57}, "percent_of_heat_by_frequency_cm-1": {"0 to 10": 5, "10 to 20": 28, "20 to 30": 17, "30 to 40": 17, "40 to 50": 15, "50 to 60": 10, "60 to 70": 4, "over 70": 5}, "percent_of_heat_by_branch": {"1": 19, "2": 23, "3": 27, "4": 12, "5": 5, "6": 5, "7 to 30": 9}, "modes_that_carry_the_most_heat": [{"branch": 3, "at": "q = (1/11, 0, 0)", "equivalent_wavevectors": 6, "frequency_cm-1": 17, "speed_km_per_s": 3.5, "lifetime_ps": 57, "percent_of_heat": 5.2}, {"branch": 2, "at": "q = (1/11, 0, 0)", "equivalent_wavevectors": 6, "frequency_cm-1": 10, "speed_km_per_s": 2.0, "lifetime_ps": 88, "percent_of_heat": 2.8}, {"branch": 3, "at": "q = (0, 1/11, 1/3)", "equivalent_wavevectors": 6, "frequency_cm-1": 19, "speed_km_per_s": 3.1, "lifetime_ps": 37, "percent_of_heat": 2.5}, {"branch": 3, "at": "q = (1/11, 0, 1/3)", "equivalent_wavevectors": 6, "frequency_cm-1": 19, "speed_km_per_s": 3.1, "lifetime_ps": 35, "percent_of_heat": 2.4}, {"branch": 3, "at": "q = (0, 0, 1/3)", "equivalent_wavevectors": 2, "frequency_cm-1": 11, "speed_km_per_s": 2.1, "lifetime_ps": 160, "percent_of_heat": 2.1}, {"branch": 1, "at": "q = (0, 1/11, 1/3)", "equivalent_wavevectors": 6, "frequency_cm-1": 11, "speed_km_per_s": 1.6, "lifetime_ps": 100, "percent_of_heat": 1.8}, {"branch": 3, "at": "q = (2/11, −1/11, 1/3)", "equivalent_wavevectors": 6, "frequency_cm-1": 30, "speed_km_per_s": 3.2, "lifetime_ps": 28, "percent_of_heat": 1.6}, {"branch": 1, "at": "q = (1/11, 0, 1/3)", "equivalent_wavevectors": 6, "frequency_cm-1": 11, "speed_km_per_s": 1.6, "lifetime_ps": 93, "percent_of_heat": 1.6}], "heat_capacity_weighted_anharmonic_linewidth_percent_of_frequency": 2.7, "cubic_forces_at_classical_thermal_displacements_percent_of_harmonic": 19, "four_phonon_percent_of_heat_carrying_phonons_scattering": 7, "tunnelling_percent_of_conductivity": 6}, "measured": ["Measured: thermal conductivity 0.75 W/(m K) (polycrystal, 95% dense, 295 K, laser flash).", "Measured: thermal conductivity 0.78 W/(m K) (polycrystal, 295 K, laser flash with Dulong-Petit heat capacity).", "Measured: thermal conductivity 1.083 W/(m K) (polycrystal, 300 K, less the electrons' part, total conductivity less the Wiedemann-Franz electronic part)."], "structure": {"cell": {"a": 7.144, "c": 21.591}, "sites": [["In", "6c", 0, 0, 0.1664], ["Ge", "6c", 0, 0, 0.4442], ["Te", "18f", 0.0012, 0.348, 0.4119]], "relaxed_in": "r²SCAN+rVV10", "starting_structure": "a calculated one from the Open Quantum Materials Database"}, "ground_state": {"method": "r²SCAN+rVV10", "program": "dft", "energy_above_hull_meV_per_atom": 0, "magnetic_order": "none"}, "notes_on_the_results": {"notes": ["The conductivity would be 8% higher without four-phonon scattering, and 2% lower in the relaxation-time approximation.", "Our own correction for the longest sound waves, which phono3py's mesh samples poorly, gives 10% of the conductivity.", "The grains' walls are taken to scatter every phonon. The conductivity in grains includes 0.10 W/(m K) of tunnelling, which was calculated again with the walls' scattering added to the modes' widths. The values by axis within one grain include tunnelling.", "Tunnelling isn't calculated again for the mean values without four-phonon scattering and with one isotope of each element, but is held at 0.10 W/(m K).", "By the fitted force constants, the lowest optical mode at Γ is 39 cm⁻¹, with 54% of its kinetic energy on Te and 46% on In; and the lowest mode of the waves that double the cell, at q = (0, 0, 3/2), is 19 cm⁻¹, moving the atoms mostly perpendicular to c, with 63% of its kinetic energy on Te, 24% on In and 12% on Ge. Under 40 cm⁻¹ the fit can be off by tens of cm⁻¹, and can hide a weak instability. A mode can be low because its atoms are heavy, so these shares needn't show which atom is held most loosely.", "A separate calculation of its harmonic spectrum, by frozen waves, found no imaginary mode at its own wavevectors."]}, "run_times": {"this_property": ["Drawing of randomly displaced supercells: 1 s on 4 vCPUs (AMD EPYC).", "r²SCAN+rVV10 single point, 122 runs: from 11 s (40 atoms, 6 k-points) to 37 s (50 atoms, 12 k-points) on 16 vCPUs (AMD EPYC), summing to 35 min.", "r²SCAN+rVV10 single point, 24 runs (30 atoms, 6 k-points): 21 to 33 s each on 4 vCPUs (AMD EPYC), summing to 11 min.", "r²SCAN DFPT permittivity and Born charges with their ground state (10 atoms, 81 k-points, 9×9×9 k-mesh for the density and further k-points of its own for the field's response): 2.2 min on 16 vCPUs (AMD EPYC).", "phono3py and FourPhonon, phonon Boltzmann transport with three-phonon scattering and randomly sampled four-phonon processes, after a fit of force constants to given forces (10 atoms, 1,089 three-phonon q-points): 3.8 min on 16 vCPUs (Intel Xeon).", "Together these used 12 vCPU-hours."]}}